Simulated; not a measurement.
{"formula": "La3CoCu", "space_group": "P-1", "property": "plasma frequency and Fermi velocity", "method": {"name": "r²SCAN", "program": "The DFT code and BoltzTraP2 26.3.1", "known_error": "In our tests on 28 metals, its plasma frequencies missed the measured ones by 13% in the median and were mostly too high, most of all in the magnets Fe and FeSn, at 1.7 and 2.6 times the measured."}, "notes": ["BoltzTraP2 interpolated the bands from 3151 irreducible k-points. The sums over the Fermi surface are at 300 K, without spin–orbit coupling. The plasma frequency is Drude's, unscreened. All electrons are taken to have one mean free path λ, which isn't calculated. Correlations that make electrons heavier are left out.", "The remaining notes are on the crystal's structure and ground state.", "r²SCAN puts the magnetic metals Cr, Fe and Co too low in energy beside many of their compounds, so one that has been made can seem unstable, most of all where that element is among its competing phases."], "structure": {"cell": {"a": 6.465, "b": 6.263, "c": 7.709, "alpha": 88.36, "beta": 73.94, "gamma": 65.63}, "sites": [["La", "2i", -0.0229, 0.0423, 0.2812], ["La", "2i", 0.3254, 0.2346, 0.8464], ["La", "2i", 0.3345, 0.4217, 0.3608], ["Co", "2i", 0.3685, 0.9123, 0.4739], ["Cu", "2i", 0.3162, 0.6828, 0.9897]], "relaxed_in": "r²SCAN", "starting_structure": "a calculated one from the Alexandria database"}, "values": {"plasma_frequency_eV": 2.27, "rms_fermi_velocity_1e5_m_per_s": 2.48, "resistivity_times_mean_free_path_1e-16_ohm_m2": 25.5, "lowest_plasma_frequency_eV": 2.15, "highest_plasma_frequency_eV": 2.38, "resistivity_times_mean_free_path_along_best_axis_1e-16_ohm_m2": 23.1, "resistivity_times_mean_free_path_along_worst_axis_1e-16_ohm_m2": 28.6}, "ground_state": {"method": "r²SCAN", "program": "dft", "energy_above_hull_meV_per_atom": 65, "magnetic_order": "none"}, "notes_on_the_results": {"notes": ["The plasma frequency is 2.38 eV at 7° from c, 2.27 at 7° from the normal to the ac plane and 2.15 at 12° from a, with a root mean square of 2.27. On their own k-mesh, these sums have 0.87 states per eV and atom at the Fermi level.", "The resistivity times λ is 23.1 × 10⁻¹⁶ Ω m² at 11° from c, 25.4 at 11° from the normal to the ac plane and 28.6 at 13° from a, with a harmonic mean of 25.5."]}, "run_times": {"this_property": ["r²SCAN single point with band energies, 9 runs (10 atoms, 180 k-points): from 26 s (bands at 141 k-points) to 57 s (bands at 1,050 k-points) on 16 vCPUs (AMD EPYC), summing to 6.3 min.", "BoltzTraP2, band interpolation and Boltzmann transport, 4 runs (10 atoms, 7 bands): from 3 s (141 irreducible k-points) to 54 s (3,151 irreducible k-points) on 4 vCPUs (AMD EPYC), summing to 66 s.", "Together these used 1.8 vCPU-hours."]}}